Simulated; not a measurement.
{"material": "amorphous Ga₂O₃", "defect": "interstitial Ag", "method": "These results are calculated by density functional theory, in the hybrid HSE06 unless a key names another functional. The film is modelled by 6 periodic cells, with no surface, which were chosen from 8 for a low energy and a wide gap. First the learned potential PET-MAD-S 1.6 quenched them from the melt at about 50 K/ps, with springs to keep hot anions from pairing. r²SCAN then aged each by keeping whichever of over 100 local disturbances lowered it, and r²SCAN+rVV10 relaxed it to zero stress. Plain r²SCAN then relaxed its atoms once more. Each site is a random hollow of a cell. The film only relaxes about the defect, and isn't melted or annealed with it, so an impurity that was there during growth may be bonded otherwise. The search can move the defect by a bond or more, and to another place at each charge. Our plane-wave PAW DFT code relaxed each charge at fixed volume and spin, first in r²SCAN (500 eV) from distorted starts and from the neighbouring charges' structures, and then in HSE06 (450 eV) from the best of those, and at some sites also from the bond that two holes make in the cell with nothing added, at the k-point (¼, ¼, ¼), with Γ too for the band edges. Spin–orbit coupling and zero-point motion are left out. Charged cells have Kumagai and Oba's correction, and vertical levels that of Gake et al., both in our own code, with the film's dielectric constants from perturbation theory in r²SCAN, at Γ in one to three of its cells. A carrier that is trapped away from the defect gets a point charge of its own, even in a neutral cell. Where such a neutral has one pair and no spin, the defect's point charge is shifted by the dipole of the ions' moves. With a distant carrier the correction is rough, and can be off by more than the error stated below.", "known_error": "In our tests, mostly on vacancies, H and main-group guests in oxides and nitrides, a site's thermodynamic level in HSE06 moved by 0.05 eV in VASP at the same structures (root mean square), by 0.2 in a cell four times as large, and by 0.2 with 60% more starts, which moved a mean of six sites by 0.1. Most hardly moved, and a few by 1 eV or more. Those starts moved HSE06's vertical levels by 0.4 eV, and formation energies in both HSE06 and r²SCAN by 0.2, apart from two sites in Si₃N₄. Where we compared them, HSE06's gaps of such cells lay from about 1.5 eV under measured ones (SiO₂ and AlN) to about 1 over (Nb₂O₅), so whether a level near an edge is in a real film's gap isn't settled.", "check_against_measurements": "In HSE06, eleven vertical levels in amorphous oxides were 0.9 eV from measured absorption, photoemission and detrapping energies (root mean square), which misses our bar of 0.6, though an absorption also has the attraction that these leave out. The error in a change was 1.2 eV, against 2.1 for predicting none. HSE06's thermodynamic levels in two silicate glasses failed against redox potentials in melts: under 80% of pairs were in order, and changes were worse than predicting none. A melt compensates each charge and these cells don't, and the errors follow the defect's charge, by about 1 eV for each unit.", "definitions": "A level is the Fermi level at which two relaxed charges are equal in energy, whatever barrier lies between them. A vertical level keeps the atoms of its first charge, and has no attraction between electron and hole. Each method's edges are its own highest filled and lowest empty levels of the same cell with nothing added. They can be tail states, and they and the film's own traps can lie on the miscoordinated atoms that a fast quench leaves. U is the level at which a charge gains an electron less that at which it loses one. It is given only at sites where every carrier is on or beside the defect, and the spin on the Ag changes in both steps with no bond between anions made or broken, so its mean needn't be the difference of the mean levels. A carrier counts as spread if under about half of it lies in a sphere of 15 atoms' volume. So small a cell can't hold a shallow, hydrogen-like state. A state with no unpaired electron is spin-restricted. Each method has its own state of each charge, which is the lowest that it found before any correction, except that one with a spread carrier has to be 0.7 eV lower to count, and one with a carrier trapped elsewhere 0.5 eV. Charges that weren't tried can be lower, as the film itself can trap further carriers. A bond is any contact within 0.45 Å of the covalent radii's sum that no third atom bridges at over 80°. But two cations, or two anions, that have two N or O neighbours in common count as bonded only if they share a filled orbital near the gap. Formation energies have the Fermi level at the method's own valence edge, and exchange atoms with fcc Ag. They leave out what the glass itself gained, where undoing the defect shows a gain. If the Ag held all the change, its formal valence would be the charge. An atom's spin or share is that in its Voronoi cell. Where a state lists contacts between the film's cations, two that have an N or O neighbour in common appear only if they share a filled orbital near the gap. A real bond can be missing from that list.", "charges_tried": ["+3", "+2", "+1", "0", "−1"], "site": "4 of 6", "place_angstrom": [2.18, 7.49, 1.99], "the_host_cells_atoms_by_number_of_bonds_in_r2scan": {"Ga": {"4": 15, "5": 23, "6": 4}, "O": {"3": 53, "4": 10}}, "structure_before_relaxing_made_from_the_r2scan_host": {"lattice_angstrom": [[10.569, -0.073, -0.268], [-0.071, 10.594, 0.08], [-0.266, 0.076, 10.57]], "positions_angstrom": {"Ga1": [5.75, 8.42, 4.75], "Ga2": [0.6, 3.63, 4.98], "Ga3": [1.84, 9.27, 3.07], "Ga4": [3.6, 7.51, 6.93], "Ga5": [6.19, 9.57, 7.2], "Ga6": [1.08, 9.78, 0.24], "Ga7": [9.38, 9.26, 2.07], "Ga8": [5.06, 2.81, 3.34], "Ga9": [3.12, 1.49, 0.92], "Ga10": [7.86, 6.61, 6.37], "Ga11": [5.91, 2.19, 6.37], "Ga12": [7.28, 0.48, 4.23], "Ga13": [10.01, 6.97, 4.43], "Ga14": [1.47, 3.83, 9.96], "Ga15": [7.93, 7.07, 0.19], "Ga16": [7.8, 3.69, 4.24], "Ga17": [5.35, 0.47, 9.79], "Ga18": [3.54, 5.74, 9.87], "Ga19": [9.54, 4.31, 1.7], "Ga20": [6.12, 4.52, 1.06], "Ga21": [9.98, 2.07, 9.99], "Ga22": [9.15, 9.82, 6.56], "Ga23": [0.94, 1.61, 7.55], "Ga24": [0.95, 8.21, 8.66], "Ga25": [3.84, 2.69, 8.31], "Ga26": [8.58, 10.05, 9.67], "Ga27": [7.16, 2.46, 9.34], "Ga28": [0.76, 6.53, 0.89], "Ga29": [4.34, 7.13, 2.34], "Ga30": [9.33, 5.62, 9.03], "Ga31": [4.71, 10.16, 2.38], "Ga32": [2.49, 4.43, 2.23], "Ga33": [7.83, 1.65, 1.48], "Ga34": [2.11, 6.01, 4.49], "Ga35": [7.45, 6.41, 3.06], "Ga36": [10.12, 1.03, 3.78], "Ga37": [4.97, 4.96, 5.73], "Ga38": [6.31, 5.44, 8.51], "Ga39": [8.95, 3.47, 7.28], "Ga40": [2.84, 1.27, 5.24], "Ga41": [1.12, 9.18, 5.79], "Ga42": [4.0, 8.6, 9.93], "O43": [0.43, -0.04, 6.88], "O44": [8.92, 7.64, 2.99], "O45": [-0.41, 0.32, 0.46], "O46": [7.54, 6.81, 8.97], "O47": [5.89, 4.25, 4.35], "O48": [6.12, 6.02, 6.78], "O49": [4.56, 4.07, 2.01], "O50": [2.29, 5.37, 0.38], "O51": [9.59, 3.0, 3.75], "O52": [5.73, 6.98, 3.63], "O53": [3.86, 1.63, 9.93], "O54": [7.19, 0.71, 10.33], "O55": [4.38, 1.34, 2.3], "O56": [2.17, 10.56, 1.52], "O57": [2.04, 2.95, 1.13], "O58": [0.43, 5.53, 5.16], "O59": [4.7, 8.76, 6.19], "O60": [2.31, 4.08, 4.12], "O61": [7.86, 4.58, 2.51], "O62": [4.3, 7.1, 0.54], "O63": [6.68, 6.37, 1.3], "O64": [6.91, 2.1, 3.29], "O65": [10.26, 9.3, 9.02], "O66": [3.53, 6.12, 5.72], "O67": [3.68, 8.76, 2.95], "O68": [2.22, 9.07, 9.74], "O69": [0.75, 8.31, 1.51], "O70": [6.37, 0.44, 5.93], "O71": [5.17, 9.58, 8.74], "O72": [8.52, 0.3, 2.54], "O73": [7.92, 9.82, 7.95], "O74": [8.43, 8.77, 0.51], "O75": [5.74, 1.76, 8.3], "O76": [0.14, 10.06, 3.44], "O77": [9.33, 5.82, 0.39], "O78": [2.75, 1.69, 7.1], "O79": [1.07, 1.89, 9.39], "O80": [8.8, 1.91, 8.52], "O81": [5.22, 4.94, 9.88], "O82": [4.89, 3.67, 7.04], "O83": [0.3, 6.75, 9.53], "O84": [6.77, 2.88, 0.52], "O85": [4.49, 2.01, 4.93], "O86": [3.97, 7.07, 8.64], "O87": [7.25, 8.35, 5.93], "O88": [0.05, 3.09, 6.8], "O89": [1.87, 8.08, 7.09], "O90": [2.86, 4.19, 8.85], "O91": [5.04, 9.78, 0.63], "O92": [2.44, 10.11, 4.85], "O93": [8.91, 0.4, 5.08], "O94": [0.57, 5.19, 2.26], "O95": [6.11, 9.78, 3.55], "O96": [9.38, 2.64, 0.97], "O97": [9.92, 8.24, 5.85], "O98": [7.6, 4.12, 8.68], "O99": [9.11, 5.48, 7.18], "O100": [8.26, 5.86, 4.7], "O101": [1.15, 1.82, 4.69], "O102": [10.25, 3.99, 9.39], "O103": [7.62, 3.04, 6.01], "O104": [1.25, 7.81, 4.33], "O105": [2.91, 6.18, 2.83], "Ag106": [2.18, 7.49, 1.99]}}, "gap_in_hse06_ev": 3.67, "gap_in_r2scan_ev": 2.52, "levels": [{"charges": "+3/+2", "above_valence_edge_in_hse06_ev": 1.37, "below_conduction_edge_in_hse06_ev": 2.3, "above_valence_edge_in_r2scan_ev": 0.0}, {"charges": "+2/+1", "above_valence_edge_in_hse06_ev": 0.93, "below_conduction_edge_in_hse06_ev": 2.74, "above_valence_edge_in_r2scan_ev": 0.31}, {"charges": "+1/0", "above_valence_edge_in_hse06_ev": null, "below_conduction_edge_in_hse06_ev": null, "notes_on_hse06": ["Here there is no value, as a carrier is spread over the cell at charge 0."]}, {"charges": "0/−1", "above_valence_edge_in_hse06_ev": null, "below_conduction_edge_in_hse06_ev": null, "notes_on_hse06": ["Here there is no value, as a carrier is spread over the cell at charge 0."]}, {"charges": "+3/+1", "above_valence_edge_in_hse06_ev": 1.15, "below_conduction_edge_in_hse06_ev": 2.52, "above_valence_edge_in_r2scan_ev": 0.16}, {"charges": "+1/−1", "above_valence_edge_in_hse06_ev": 4.03, "below_conduction_edge_in_hse06_ev": -0.35, "above_valence_edge_in_r2scan_ev": 3.11, "notes_on_hse06": ["Here it lies above the conduction edge, so charge −1 is at best metastable."]}], "vertical_levels": [{"from_charge": "+2", "to_charge": "+3", "above_valence_edge_in_hse06_ev": -0.81, "below_conduction_edge_in_hse06_ev": 4.48, "notes_on_hse06": ["Here it lies within the valence band."]}, {"from_charge": "+2", "to_charge": "+1", "above_valence_edge_in_hse06_ev": 2.39, "below_conduction_edge_in_hse06_ev": 1.29}, {"from_charge": "+1", "to_charge": "+2", "above_valence_edge_in_hse06_ev": -0.36, "below_conduction_edge_in_hse06_ev": 4.03, "notes_on_hse06": ["Here it lies within the valence band."]}, {"from_charge": "−1", "to_charge": "0", "above_valence_edge_in_hse06_ev": 2.77, "below_conduction_edge_in_hse06_ev": 0.9}], "states_in_hse06": [{"charge": "+3", "unpaired_electrons": 0, "carriers": "on or beside the defect", "lowest_of_the_charges_tried_at_fermi_levels": "below 1.15 eV", "formation_energy_in_r2scan_ev": 0.79, "correction_included_in_hse06_ev": 1.9, "bonds_of_the_added_Ag": "O at 2.23, O at 2.28, O at 2.30, O at 2.42, O at 2.43, Ga at 2.59, Ga at 3.05 Å", "new_bonds_between_anions": ["O65–O83 at 1.46 Å"], "other_minima": [{"uncorrected_energy_over_this_in_hse06_ev": 0.49, "unpaired_electrons": 0}, {"uncorrected_energy_over_this_in_hse06_ev": 0.75, "unpaired_electrons": 2, "carriers": "some trapped elsewhere in the film"}, {"uncorrected_energy_over_this_in_hse06_ev": 0.76, "unpaired_electrons": 0}, {"uncorrected_energy_over_this_in_hse06_ev": 0.85, "unpaired_electrons": 2, "carriers": "some trapped elsewhere in the film"}], "unpaired_electrons_tried_in_either_method": [0, 2], "starts": {"HSE06": 6, "r²SCAN": 25}, "largest_force_ev_per_angstrom": 0.019, "relaxed_positions_of_atoms_that_moved_over_0.15_angstrom": {"Ga3": [2.01, 9.4, 3.08], "Ga13": [9.99, 6.82, 4.55], "Ga15": [7.5, 7.17, 0.1], "Ga17": [5.22, 0.59, 9.78], "Ga18": [3.43, 5.69, 9.6], "Ga19": [9.77, 3.84, 2.08], "Ga20": [5.89, 4.46, 0.91], "Ga24": [1.19, 9.07, 8.22], "Ga26": [8.18, 10.06, 9.83], "Ga27": [7.08, 2.64, 9.36], "Ga28": [-0.34, 6.77, 1.68], "Ga29": [4.55, 7.09, 2.29], "Ga30": [9.63, 5.79, 9.08], "Ga31": [4.86, 10.12, 2.36], "Ga32": [2.6, 4.37, 2.1], "Ga35": [7.47, 6.23, 3.08], "Ga36": [10.2, 0.98, 3.9], "Ga38": [6.2, 5.53, 8.46], "Ga39": [8.9, 3.62, 7.37], "Ga40": [2.94, 1.21, 5.34], "Ga41": [1.07, 9.08, 5.42], "O43": [0.35, -0.13, 7.25], "O44": [9.08, 7.39, 2.83], "O45": [-0.44, 0.17, -0.04], "O46": [6.76, 7.2, 8.96], "O49": [4.5, 3.86, 1.95], "O50": [2.45, 5.16, 0.3], "O51": [9.76, 2.88, 3.73], "O53": [3.79, 1.76, 10.01], "O54": [7.07, 0.79, 10.4], "O57": [1.91, 2.86, 1.16], "O60": [2.23, 4.03, 3.99], "O61": [8.13, 4.52, 2.66], "O63": [6.56, 6.17, 1.38], "O65": [10.34, 8.37, 9.0], "O68": [2.22, 9.44, 9.68], "O69": [0.29, 8.54, 1.52], "O71": [5.06, 9.73, 8.7], "O74": [8.15, 8.8, 0.67], "O76": [0.19, 9.97, 3.7], "O77": [9.07, 6.15, 0.12], "O80": [8.66, 2.05, 8.52], "O81": [5.07, 4.84, 9.74], "O83": [0.42, 7.15, 9.51], "O84": [6.87, 2.98, 0.57], "O86": [3.74, 7.17, 8.56], "O87": [7.37, 8.46, 5.98], "O89": [1.95, 8.26, 6.83], "O90": [2.7, 4.18, 8.61], "O94": [0.43, 5.23, 2.25], "O96": [9.46, 2.46, 0.95], "O97": [9.97, 8.3, 5.7], "O98": [7.5, 4.27, 8.63], "O99": [9.07, 5.72, 7.34], "O101": [1.17, 1.74, 5.06], "O104": [1.3, 7.71, 4.08], "O105": [3.12, 6.08, 2.76], "Ag106": [2.09, 7.27, 0.91]}}, {"charge": "+2", "unpaired_electrons": 1, "carriers": "on or beside the defect", "formation_energy_in_r2scan_ev": 0.79, "correction_included_in_hse06_ev": 1.19, "bonds_of_the_added_Ag": "O at 2.04, O at 2.16, O at 2.17, O at 2.33, O at 2.55, Ga at 2.59, Ga at 2.90 Å", "atoms_with_most_spin": [{"atom": "Ag106", "spin": 0.44}, {"atom": "O68", "spin": 0.19, "from_the_added_atom_angstrom": 2.2, "bonds": "Ga at 1.82, Ga at 1.88, Ag at 2.17 Å"}, {"atom": "O62", "spin": 0.17, "from_the_added_atom_angstrom": 2.0, "bonds": "Ga at 1.88, Ga at 1.92, Ag at 2.04, Ga at 2.16 Å"}], "other_minima": [{"uncorrected_energy_over_this_in_hse06_ev": 0.08, "unpaired_electrons": 1}, {"uncorrected_energy_over_this_in_hse06_ev": 2.34, "unpaired_electrons": 1, "carriers": "some spread over the cell"}], "unpaired_electrons_tried_in_either_method": [1], "starts": {"HSE06": 4, "r²SCAN": 20}, "largest_force_ev_per_angstrom": 0.019, "relaxed_positions_of_atoms_that_moved_over_0.15_angstrom": {"Ga1": [5.86, 8.43, 4.85], "Ga3": [2.01, 9.42, 3.31], "Ga5": [6.08, 9.75, 7.18], "Ga6": [1.01, 9.97, 0.35], "Ga15": [7.62, 7.22, 0.32], "Ga18": [3.42, 5.62, 9.76], "Ga19": [9.61, 3.96, 2.02], "Ga21": [9.86, 2.1, 9.89], "Ga22": [9.08, 9.7, 6.72], "Ga24": [0.64, 8.1, 8.67], "Ga26": [8.37, 9.92, 9.58], "Ga27": [7.05, 2.7, 9.33], "Ga28": [0.1, 6.54, 0.91], "Ga29": [4.66, 7.04, 2.41], "Ga30": [9.25, 5.39, 9.08], "Ga31": [4.96, 10.05, 2.32], "Ga32": [2.63, 4.44, 2.14], "Ga38": [6.07, 5.67, 8.59], "Ga39": [8.98, 3.5, 7.1], "Ga42": [4.78, 8.31, 9.77], "O45": [-0.48, 0.24, 0.05], "O46": [6.44, 7.4, 9.34], "O50": [2.37, 5.24, 0.4], "O52": [5.83, 6.92, 3.86], "O55": [4.53, 1.21, 2.28], "O60": [2.29, 4.16, 3.99], "O63": [6.46, 6.38, 1.53], "O65": [9.54, 8.78, 8.42], "O67": [3.83, 8.74, 2.93], "O68": [1.79, 9.04, 9.82], "O69": [0.38, 8.35, 1.37], "O70": [6.24, 0.52, 5.82], "O71": [4.95, 9.75, 8.63], "O73": [7.69, 10.26, 7.92], "O74": [8.31, 8.85, 0.6], "O77": [8.93, 5.98, 0.19], "O80": [8.66, 2.24, 8.47], "O81": [5.09, 4.88, 9.94], "O83": [0.23, 6.59, 9.63], "O87": [7.34, 8.39, 6.07], "O90": [2.74, 4.12, 8.78], "O91": [5.27, 9.64, 0.57], "O92": [2.46, 10.11, 5.01], "O94": [0.37, 5.26, 2.19], "O95": [6.28, 9.69, 3.57], "O96": [9.42, 2.45, 1.02], "O97": [9.95, 8.29, 5.7], "O98": [7.46, 4.5, 8.9], "O102": [10.25, 3.97, 9.66], "O105": [3.03, 6.26, 2.71], "Ag106": [2.41, 7.71, 0.99]}}, {"charge": "+1", "unpaired_electrons": 0, "carriers": "on or beside the defect", "lowest_of_the_charges_tried_at_fermi_levels": "above 1.15 eV", "formation_energy_in_r2scan_ev": 1.1, "correction_included_in_hse06_ev": 0.42, "bonds_of_the_added_Ag": "O at 2.19, O at 2.30, O at 2.30, O at 2.46, Ga at 2.47, Ga at 2.68 Å", "other_minima": [{"uncorrected_energy_over_this_in_hse06_ev": 0.06, "unpaired_electrons": 0}, {"uncorrected_energy_over_this_in_hse06_ev": 0.17, "unpaired_electrons": 0}], "unpaired_electrons_tried_in_either_method": [0, 2], "starts": {"HSE06": 3, "r²SCAN": 13}, "largest_force_ev_per_angstrom": 0.018, "relaxed_positions_of_atoms_that_moved_over_0.15_angstrom": {"Ga3": [2.02, 9.47, 3.24], "Ga6": [0.99, 9.87, 0.14], "Ga15": [7.53, 7.25, 0.06], "Ga19": [9.6, 4.07, 2.03], "Ga28": [-0.01, 6.65, 0.88], "Ga29": [4.72, 7.08, 2.33], "Ga30": [9.32, 5.46, 9.01], "Ga31": [4.88, 10.11, 2.35], "Ga32": [2.78, 4.39, 2.16], "O46": [6.9, 7.22, 8.88], "O49": [4.66, 3.92, 1.97], "O50": [2.46, 5.26, 0.47], "O52": [5.9, 6.98, 3.78], "O60": [2.22, 4.12, 3.97], "O63": [6.54, 6.45, 1.43], "O67": [3.86, 8.74, 2.99], "O69": [0.26, 8.45, 1.31], "O71": [5.06, 9.67, 8.68], "O74": [8.25, 8.84, 0.55], "O77": [8.89, 5.96, 0.09], "O94": [0.27, 5.43, 2.21], "O102": [10.31, 3.99, 9.54], "O105": [3.28, 6.1, 2.89], "Ag106": [2.24, 7.52, 1.41]}}, {"charge": "0", "unpaired_electrons": 1, "carriers": "some spread over the cell", "bonds_of_the_added_Ag": "O at 2.24, O at 2.28, O at 2.31, O at 2.45, Ga at 2.47, Ga at 2.65 Å", "atoms_with_most_spin": [{"atom": "Ga3", "spin": 0.03, "from_the_added_atom_angstrom": 2.7, "bonds": "O at 1.89, O at 1.91, O at 1.99, O at 1.99, O at 2.02, Ag at 2.65 Å"}], "unpaired_electrons_tried_in_either_method": [1], "starts": {"HSE06": 3, "r²SCAN": 13}, "largest_force_ev_per_angstrom": 0.034, "relaxed_positions_of_atoms_that_moved_over_0.15_angstrom": {"Ga3": [2.08, 9.41, 3.32], "Ga6": [1.1, 9.89, 0.33], "Ga8": [5.16, 2.69, 3.34], "Ga13": [10.18, 6.98, 4.36], "Ga15": [7.47, 7.25, 0.06], "Ga19": [9.6, 3.98, 2.01], "Ga22": [9.11, 9.68, 6.73], "Ga24": [0.76, 8.1, 8.67], "Ga26": [8.45, 9.89, 9.6], "Ga28": [-0.03, 6.61, 0.88], "Ga29": [4.75, 7.07, 2.34], "Ga30": [9.32, 5.45, 9.02], "Ga31": [4.94, 10.07, 2.36], "Ga32": [2.81, 4.35, 2.18], "Ga36": [10.16, 0.85, 3.84], "Ga38": [6.22, 5.56, 8.5], "Ga42": [3.88, 8.66, 9.84], "O45": [-0.38, 0.23, 0.04], "O46": [6.75, 7.27, 8.91], "O49": [4.68, 3.86, 1.95], "O50": [2.47, 5.24, 0.52], "O52": [5.93, 6.95, 3.81], "O55": [4.48, 1.21, 2.34], "O60": [2.22, 4.08, 3.98], "O63": [6.49, 6.43, 1.44], "O65": [9.7, 8.84, 8.44], "O67": [3.92, 8.72, 3.04], "O68": [1.98, 9.11, 9.73], "O69": [0.21, 8.45, 1.23], "O70": [6.23, 0.41, 5.88], "O71": [4.88, 9.74, 8.65], "O72": [8.7, 0.28, 2.53], "O73": [7.69, 10.15, 7.95], "O74": [8.2, 8.83, 0.55], "O76": [0.25, 9.95, 3.48], "O77": [8.85, 5.99, 0.06], "O80": [8.77, 2.09, 8.48], "O83": [0.3, 6.61, 9.64], "O86": [3.8, 7.09, 8.66], "O92": [2.49, 10.13, 5.02], "O94": [0.24, 5.39, 2.22], "O95": [6.33, 9.72, 3.54], "O96": [9.47, 2.45, 1.03], "O97": [9.99, 8.3, 5.66], "O98": [7.57, 4.29, 8.68], "O102": [10.28, 4.0, 9.64], "O104": [1.44, 7.76, 4.23], "O105": [3.35, 6.04, 2.93], "Ag106": [2.2, 7.46, 1.52]}}, {"charge": "−1", "unpaired_electrons": 0, "carriers": "on or beside the defect", "formation_energy_in_r2scan_ev": 7.33, "correction_included_in_hse06_ev": -0.19, "bonds_of_the_added_Ag": "O at 2.29, O at 2.38, O at 2.42, Ga at 2.44, Ga at 2.45, Ga at 2.85 Å", "unpaired_electrons_tried_in_either_method": [0], "starts": {"HSE06": 1, "r²SCAN": 14}, "largest_force_ev_per_angstrom": 0.038, "relaxed_positions_of_atoms_that_moved_over_0.15_angstrom": {"Ga3": [1.93, 9.19, 3.2], "Ga6": [1.08, 9.87, 0.47], "Ga7": [9.26, 9.17, 2.12], "Ga8": [5.15, 2.69, 3.34], "Ga12": [7.32, 0.51, 4.38], "Ga13": [10.13, 6.88, 4.45], "Ga15": [7.48, 7.25, 0.09], "Ga19": [9.63, 4.0, 2.01], "Ga22": [9.09, 9.67, 6.76], "Ga24": [0.76, 8.19, 8.71], "Ga26": [8.45, 9.87, 9.65], "Ga28": [0.04, 6.74, 1.0], "Ga29": [4.8, 7.04, 2.38], "Ga31": [4.98, 10.1, 2.37], "Ga32": [2.82, 4.41, 2.19], "Ga35": [7.58, 6.34, 3.12], "Ga36": [10.18, 0.78, 3.85], "Ga42": [3.84, 8.72, 9.86], "O44": [9.01, 7.5, 2.97], "O45": [-0.36, 0.28, -0.06], "O46": [6.81, 7.24, 8.92], "O49": [4.7, 3.88, 1.97], "O50": [2.52, 5.34, 0.52], "O52": [5.99, 6.87, 3.89], "O55": [4.52, 1.25, 2.29], "O56": [2.07, 10.78, 1.67], "O60": [2.21, 4.06, 3.97], "O62": [4.39, 7.25, 0.54], "O63": [6.52, 6.39, 1.48], "O65": [9.63, 8.8, 8.44], "O67": [4.25, 8.66, 3.24], "O68": [1.96, 9.23, 9.73], "O69": [-0.16, 8.59, 1.06], "O70": [6.21, 0.43, 5.9], "O71": [4.9, 9.74, 8.67], "O72": [8.78, 0.34, 2.49], "O73": [7.67, 10.16, 7.98], "O74": [7.95, 8.91, 0.6], "O76": [0.14, 9.79, 3.62], "O77": [8.92, 6.05, 0.12], "O79": [1.12, 2.03, 9.34], "O80": [8.78, 2.1, 8.47], "O83": [0.36, 6.69, 9.7], "O84": [6.92, 2.92, 0.52], "O86": [3.77, 7.16, 8.68], "O91": [4.87, 9.88, 0.57], "O94": [0.28, 5.39, 2.24], "O95": [6.45, 9.77, 3.5], "O96": [9.5, 2.51, 0.98], "O100": [8.38, 5.75, 4.75], "O102": [10.3, 4.05, 9.57], "O104": [1.38, 7.66, 4.46], "O105": [3.42, 6.01, 3.02], "Ag106": [2.31, 7.5, 1.47]}}]}